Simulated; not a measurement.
{"formula": "LaBi3Fe4O12", "space_group": "Pm", "property": "relaxed structure and formation energy", "method": {"name": "r²SCAN+U (U = 2.5 eV on Fe)", "program": "dft", "known_error": "On oxides and halides with a U in our tests, it missed measured formation enthalpies by 0.03 eV per atom and volumes by 1% on average. Its competing phases and elements may have used any of our builds. Put on one zero, their energies agreed within 0.13 meV per atom in nine of ten, but about one magnetic run in fifty ended in another state."}, "notes": ["A learned potential took the relaxation's first steps, and DFT finished it. No distortion of lower symmetry was looked for, except any that an order of spins or orbitals brings, so the crystal may be unstable against one.", "The values with spin–orbit coupling rest on a further run, with no atom moved and the spins started along c. All the others leave it out. In our tests on four compounds of Pb, formation energies lay 0.12 eV per atom below measured enthalpies on average without the coupling, and 0.03 below with it.", "The hull is built from a list of measured and predicted phases of these elements, in the same method. Most of those were relaxed by a learned potential and then loosely by DFT, which in a few left the potential's cell as it was.", "The energies of the metals with a U, and of O₂, F₂ and Cl₂, each have a shift that is fitted to measured formation enthalpies.", "A label such as Bi1 counts that element's sites, in the structure's order.", "Our list of phases has no other structure of this formula, so none was compared.", "The relaxed crystal is itself among the listed phases, one from the Materials Project.", "In our tests on oxides, the gap in r²SCAN with a U missed measured ones by 0.5 eV on average, and was about as often too wide as too narrow.", "With spin–orbit coupling a gap in r²SCAN+U is usually too narrow, so it needn't be nearer the real one than the gap without.", "r²SCAN+U can choose the wrong magnetic order, or give one to a crystal that really has none."], "values": {"formation_energy_eV_per_atom": -1.844, "energy_above_hull_meV_per_atom": 21, "band_gap_eV": 2.37, "gap_is_direct": false, "least_direct_gap_eV": 2.45, "density_g_per_cm3": 8.11, "volume_Å3_per_atom": 12.09, "magnetic_order": "antiferromagnetic", "kind_of_order_is_decided_in_this_method": true, "net_moment_μB_per_formula_unit": 0.0, "formation_energy_with_spin_orbit_eV_per_atom": -1.769, "band_gap_with_spin_orbit_eV": 2.2, "dimensions_of_bonding": 3, "is_polar": true, "nearest_neighbours_Å": {"Fe–O": 2.01, "Bi–O": 2.28, "La–O": 2.4}, "neighbours": {"La": "8 O at 2.40 to 2.73 Å [1 more O at 3.10 Å]", "Bi1, Bi2 and Bi3": "8 O at 2.28 to 2.74 Å [more O from 3.23 Å]", "Fe1 and Fe2": "6 O at 2.01 to 2.06 Å [FeO₆ octahedron]", "O1 and O2": "2 Fe at 2.01 to 2.05 Å (150 to 155° apart), 1 La at 2.41 to 2.53 Å and 1 Bi at 2.28 to 2.46 Å", "O3 and O4": "2 Fe at 2.01 to 2.03 Å (148 to 150° apart) and 2 Bi at 2.29 to 2.49 Å", "O5": "2 Fe at 2.01 Å (152° apart), 1 La at 2.40 Å and 2 Bi at 2.67 and 2.72 Å", "O6 and O8": "2 Fe at 2.03 to 2.06 Å (149 to 150° apart), 2 Bi (1 at 2.36 to 2.37 and 1 at 2.70 to 2.74 Å) and 1 La at 2.65 to 2.73 Å", "O7": "2 Fe at 2.04 Å (150° apart) and 3 Bi (1 at 2.37, 1 at 2.67 and 1 at 2.71 Å)"}, "shortest_distances_of_other_pairs_Å": {"Bi–Fe": 3.21, "La–Fe": 3.25, "Bi–Bi": 3.86, "La–Bi": 3.86, "Fe–Fe": 3.89}, "lowest_mixture_of_other_formulas": [{"formula": "Bi2O3", "space_group": "P2_1/c", "share_of_atoms": 0.375, "formation_energy_eV_per_atom": -1.373, "structure_is_from": "the Materials Project"}, {"formula": "Fe2O3", "space_group": "R-3c", "share_of_atoms": 0.375, "formation_energy_eV_per_atom": -1.703, "structure_is_from": "the Materials Project"}, {"formula": "LaFeO3", "space_group": "Pnma", "share_of_atoms": 0.25, "formation_energy_eV_per_atom": -2.848, "structure_is_from": "the Materials Project"}], "energy_above_that_mixture_meV_per_atom": 21}, "structure": {"cell": {"a": 5.462, "b": 7.84, "c": 5.645, "beta": 90.47}, "sites": [["La", "1a", 0.002, 0, 0.0025], ["Bi", "1a", 0.4848, 0, 0.5056], ["Bi", "1b", 0.497, 0.5, 0.4111], ["Bi", "1b", 0.9826, 0.5, 0.9114], ["Fe", "2c", 0.4894, 0.2508, 0.958], ["Fe", "2c", 0.9915, 0.2519, 0.4595], ["O", "1a", 0.5651, 0, 0.9354], ["O", "1a", 0.896, 0, 0.4377], ["O", "1b", 0.0846, 0.5, 0.482], ["O", "1b", 0.3946, 0.5, 0.993], ["O", "2c", 0.1894, 0.2124, 0.7561], ["O", "2c", 0.2898, 0.2017, 0.2574], ["O", "2c", 0.6885, 0.2947, 0.66], ["O", "2c", 0.7933, 0.2954, 0.1582]], "relaxed_in": "r²SCAN+U (U = 2.5 eV on Fe)", "before_relaxation": {"source": "a calculated one from the Materials Project", "space_group": "Pm", "cell": {"a": 5.535, "b": 7.921, "c": 5.688, "beta": 90.48}, "sites": [["La", "1a", 0, 0, 0], ["Bi", "1a", 0.4775, 0, 0.5031], ["Bi", "1b", 0.4989, 0.5, 0.4136], ["Bi", "1b", 0.9772, 0.5, 0.9138], ["Fe", "2c", 0.4872, 0.2509, 0.9575], ["Fe", "2c", 0.992, 0.2523, 0.4602], ["O", "1a", 0.5744, 0, 0.9358], ["O", "1a", 0.8912, 0, 0.4328], ["O", "1b", 0.0899, 0.5, 0.4838], ["O", "1b", 0.3906, 0.5, 0.9912], ["O", "2c", 0.1923, 0.2043, 0.7522], ["O", "2c", 0.2884, 0.1983, 0.2549], ["O", "2c", 0.6908, 0.2998, 0.6616], ["O", "2c", 0.7933, 0.2984, 0.1582]]}}, "notes_on_the_results": {"notes": ["Through its 8 O, La shares faces with 2 Fe, edges with 4 Bi and 4 Fe, and corners with 6 Bi and 2 Fe. Through its 8 O, Bi1 shares faces with 2 Fe, edges with 2 La, 2 Bi and 4 Fe, and corners with 2 La, 4 Bi and 2 Fe. Through its 8 O, Bi2 shares faces with 2 Fe, edges with 4 Bi and 4 Fe, and corners with 4 La, 2 Bi and 2 Fe. Through its 8 O, Bi3 shares faces with 2 Fe, edges with 2 La, 2 Bi and 4 Fe, and corners with 6 Bi and 2 Fe. Through its 6 O, Fe1 shares faces with 2 Bi, edges with 2 La and 2 Bi, and corners with 2 Bi and 6 Fe (Fe–O–Fe 148 to 155°). Through its 6 O, Fe2 shares faces with 1 La and 1 Bi, edges with 4 Bi, and corners with 1 La, 1 Bi and 6 Fe (Fe–O–Fe 149 to 152°).", "The formation energy is relative to double hcp La, rhombohedral Bi, Fe's fitted energy and O₂'s fitted energy.", "Occupations of the d shells' natural orbitals, out of 1 for each spin, with U = 2.5 eV on Fe: Fe1, majority 1.00 × 3, 0.99 × 2 and minority 0.28, 0.27, 0.10 × 2, 0.09; Fe2, majority 1.00 × 3, 0.99 × 2 and minority 0.27 × 2, 0.10, 0.09 × 2.", "The band gap is indirect, from a point near k = (0.15, 0.07, 0.45) to the zone-boundary point k = (0.5, 0.5, 0). The least direct gap lies at the zone-boundary point k = (0.5, 0.5, 0). Here k is in the reciprocal axes of the conventional cell."]}, "run_times": {"relaxation_and_ground_state": ["The learned potential PET-OMat, first guess at the structure, which DFT may not use (20 atoms): 8 s on 4 vCPUs (Intel Xeon).", "r²SCAN+U single point, 42 runs: from 8 s (20 atoms, 24 k-points, light settings) to 9.1 min (20 atoms, 150 k-points, spin-polarised) on 4 vCPUs, summing to 34 min.", "r²SCAN+U relaxation (20 atoms, 36 k-points, spin-polarised, 7 steps): 73 s on 4 vCPUs (Intel Xeon 6975P-C).", "r²SCAN+U relaxation (20 atoms, 36 k-points, spin-polarised, 6 steps): 16 s on 16 vCPUs (AMD EPYC).", "r²SCAN+U single point with band energies (20 atoms, 150 k-points, bands at 144 k-points, spin-polarised): 50 s on 16 vCPUs (AMD EPYC).", "r²SCAN+U single point with band energies (20 atoms, 150 k-points, bands at 46 k-points, spin-polarised): 4 s on one H100 GPU.", "r²SCAN+U single point with band energies, 2 runs (20 atoms, spin-polarised): 24 s (24 k-points, bands at 17 k-points) and 5.0 min (150 k-points, bands at 15 k-points) on 4 vCPUs.", "r²SCAN+U+SOC single point with band energies (20 atoms, 24 k-points, bands at 17 k-points): 6.2 min on 4 vCPUs (Intel Xeon 6975P-C).", "r²SCAN+U+SOC single point with band energies (20 atoms, 24 k-points, with a search for the band edges over many further k-points): 2.1 min on one H100 GPU.", "Together these used 3.5 vCPU-hours and 2.2 min of an H100."]}}